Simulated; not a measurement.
{"property": "binding of a point defect to a dislocation", "host": "SiC", "host_structure": "4H", "dislocation": "basal 90° Shockley partial", "burgers_vector": "1/3⟨1-100⟩, 1.78 Å long", "line": "⟨11-20⟩", "glide_plane": "(0001)", "core": "Si core", "form": "glide set, with the single-period reconstruction, which in r²SCAN lies 0.08 eV/Å above the lowest form found", "defect": "Si vacancy", "series": ["Substitutes for Si, and its vacancy, at the basal 90° Shockley partial (Si core; single period) in 4H-SiC, by defect", "Si vacancy at the dislocations of 4H-SiC, by dislocation"], "definition": "The defect's energy in the perfect crystal less that at its best place found at the core, each over the same cell without it, so that a positive value means attraction. The defect is defined by the atoms added and removed, and may take any shape. The main value has the Fermi level at the middle of each method's own gap, and on each side the charge that HSE06 makes stable there, among those found. The cores' own bands keep their filling.", "cell": "A periodic cell of 896 atoms, 12.3 Å long along the line, has two straight dislocations of opposite sign, joined by a ribbon of single Shockley stacking fault. Each lies 19 Å from the nearest other, and the cell was strained to cancel its mean stress, except along the line. The two cores are chemically unlike. One dislocation takes the defect.", "method": "Plane-wave PAW DFT in our DFT code, at 0 K, with no vibrations or spin–orbit coupling. Every run has a cutoff of 330 eV (the middle of its fade, and below the program's default for many elements) and Gaussian smearing of 0.01 eV. r²SCAN relaxed the structures, at its own lattice. The values in HSE06 and a dielectric-dependent r²SCAN hybrid (15.1% exact exchange, which is 1/ε∞ in r²SCAN) are single points on those. Each supercell's energy follows our DFT code's search for lower electronic states, magnetic ones included. The reference is a perfect supercell of 896 atoms with the same length along the line. Forces are under 0.02 eV/Å, at the k-point (¼, ¼, ¼). Charged cells have Kumagai and Oba's correction, with r²SCAN's static permittivity (a mean of 10.0), and the two cells are aligned by the potential at the atoms farthest from the cores. A charge counts only where our own test finds its carriers bound to the defect, and not spread through the cell or along a core. A carrier that only a hybrid's own relaxation would trap is missed.", "search": "At the core the learned potential PET-MAD made 57 relaxations, from unlike sites and from random leaps. At each charge of the main search another learned potential relaxed 36 starts. In 144 more in all, a neighbour had filled the vacancy. DFT relaxed 35 structures: the lowest of those and some sites picked for their strain or bonding, and at other charges its own lowest and some with a bond opened. The perfect crystal was searched likewise, with 21 in DFT.", "known_errors": "This kind of calculation missed its small check against measurements. In Si, r²SCAN binds neutral O 44% and neutral B 90% more strongly than measured, and neutral Au 53% more weakly, though measurements average over sites. A weaker check of sites, mostly against images of nitride alloys, passed with 9 of 10: in eight cases in GaN, AlN and diamond (four from one experiment) r²SCAN puts the solute on the observed side of the core, as its size alone would, and in GaN it picks the dislocation that gathers more Al, but not the one that gathers more Mg. Binding energies in other hosts, and the charge levels, are unchecked. In 15 repeats, a cell with 1.8 times the atoms changed r²SCAN's binding by 0.025 eV (3%) on average, and by up to 0.08 eV (20%) for a charged dopant in GaAs. In 5, a longer line changed it by 0.016 eV (1%) on average. In 29 random cases, two searches from different seeds, one twice as wide and neither with exchanges of atoms, gave main values within 0.05 eV in 25. For a vacancy and an interstitial in SiC they differed by 0.6 and 0.7 eV (19 and 66%). In 6 cases the energy at some charge differed by over 0.1 eV, so the other charges and the levels are less sure. On 67 bindings in 14 semiconductors, r²SCAN in VASP differed by 0.024 eV (2%) on average, and at most by 0.18 eV (43%), for Cu in InP. That leaves out five in which VASP ended in another spin state, and those in which it gave no value. In 58 tests of r²SCAN, PBEsol and RPBE on small cells, these settings gave forces within 0.5% of those at 600 eV with the default cores.", "doubts": ["Some of these results are doubtful; see the notes after them."], "charge": {"at_the_core": 1, "in_the_perfect_crystal": 1}, "binding_energy_eV": {"r²SCAN": 3.91, "HSE06": 3.81, "dielectric-dependent r²SCAN hybrid": 4.03}, "by_charge": {"+2": {"r²SCAN at the core": "3 Si + 1 C at 1.87–2.29 Å from the defect's middle, 0.0 μB", "r²SCAN in the perfect crystal": "3 Si + 1 C at 1.92–2.37 Å from the defect's middle, 0.0 μB", "binding_eV": {"r²SCAN": 3.73, "HSE06": 3.63}}, "+1": {"r²SCAN at the core": "3 Si + 1 C at 1.85–2.22 Å from the defect's middle, 1.0 μB", "r²SCAN in the perfect crystal": "3 Si + 1 C at 1.90–2.35 Å from the defect's middle, 1.0 μB", "binding_eV": {"r²SCAN": 3.91, "HSE06": 3.81}}, "0": {"r²SCAN at the core": "3 Si + 1 C at 1.87–2.14 Å from the defect's middle, 0.0 μB", "r²SCAN in the perfect crystal": "3 Si at 1.78–1.95 Å from the defect's middle, 2.0 μB", "binding_eV": {"r²SCAN": 4.42}}, "−1": {"r²SCAN at the core": "3 C at 1.85–2.00 Å from the defect's middle, 1.0 μB", "r²SCAN in the perfect crystal": "4 C at 2.04–2.05 Å from the defect's middle, 3.0 μB", "binding_eV": {"r²SCAN": 4.05, "HSE06": 4.22}}, "−2": {"r²SCAN at the core": "3 C at 1.90–2.04 Å from the defect's middle, 0.0 μB", "r²SCAN in the perfect crystal": "4 C at 2.04–2.07 Å from the defect's middle, 2.0 μB", "binding_eV": {"r²SCAN": 3.99, "HSE06": 4.22}}, "−3": {"r²SCAN at the core": "not calculated", "r²SCAN in the perfect crystal": "4 C at 2.06–2.08 Å from the defect's middle, 1.0 μB"}}, "charge_levels": {"about": "Transitions between the charges that count, in eV above the perfect crystal's valence edge, so with no shallow, hydrogen-like ones. HSE06 has only the charges that r²SCAN makes stable in or near its gap, at the core or in the crystal. The core's are given only within the window in which the clean core stays neutral, as judged by the clean array's bands and by opening a bond to trap two carriers.", "r²SCAN": {"crystal's_gap": 2.61, "in_the_perfect_crystal": {"+2/+1": 0.93, "+1/−1": 1.42, "−1/−2": 2.01, "−2/−3": 2.33}, "window": [0.51, 2.07], "at_the_core": {"+2/+1": 0.75, "+1/0": 1.22, "0/−1": 1.48}, "binding_eV_with_the_Fermi_level_at_the_window's_ends": [3.73, 3.99]}, "HSE06": {"crystal's_gap": 3.14, "in_the_perfect_crystal": {"+2/+1": 1.31, "+1/−1": 2.05, "−1/−2": 2.41, "−2/−3": 2.68}, "window": [0.76, 2.61], "at_the_core": {"+2/+1": 1.13, "+1/0": 1.62, "0/−1": 2.07, "−1/−2": 2.4}, "binding_eV_with_the_Fermi_level_at_the_window's_ends": [3.63, 4.22]}}, "structures_in_r²SCAN": {"about": "Of the main states. Atoms are given in Å from the middle of the defect, with z along the line, and at the core y normal to (0001). The crystal's nearest neighbours are 1.89 Å apart.", "clean_core": {"period_ang": 3.08, "in_6.16_ang_of_line": {"rings_of_3_4_5_or_7_atoms": {"5": 2, "7": 6}, "atoms_without_their_four_usual_neighbours": {"Si bonded to 3 C and 1 Si": 4}}, "shortest_and_longest_bonds_ang": {"Si–C": [1.84, 2.02], "Si–Si": [2.39, 2.39]}, "least_and_greatest_bond_angle_deg": [95, 134]}, "at_the_core": {"ang_from_the_core's_middle": 1.9, "side": "level with its middle", "nearest_atoms": "3 Si + 1 C at 1.85–2.22 Å from the defect's middle", "moment_added_to_the_cell_muB": 1.0, "charge_correction_eV": 0.07, "shape": "An atom of the other element has filled the vacancy, which leaves an antisite and a vacancy of that element.", "atoms": ["Si 0.40 0.61 -1.71", "C 0.08 0.97 1.79", "Si -1.85 0.68 -0.66", "Si 0.53 -2.06 -0.62", "C -0.39 -2.39 0.96", "C 0.46 2.35 1.11", "C -2.59 -0.03 0.90", "C 1.03 0.11 2.58", "Si 2.82 0.67 -0.76", "Si -1.76 0.80 2.35", "Si -2.33 -1.89 0.94", "Si 0.64 -1.80 2.50", "Si -0.34 3.10 -0.49", "C 0.52 2.51 -2.03", "C -2.08 2.53 -0.57", "C -0.49 -2.53 -2.10"]}, "in_the_perfect_crystal": {"nearest_atoms": "3 Si + 1 C at 1.90–2.35 Å from the defect's middle", "moment_added_to_the_cell_muB": 1.0, "charge_correction_eV": 0.08, "shape": "An atom of the other element has filled the vacancy, which leaves an antisite and a vacancy of that element.", "atoms": ["Si 1.77 0.69 0.00", "Si -0.89 0.69 1.54", "Si -0.89 0.69 -1.55", "C 0.00 -2.35 0.00", "C 1.56 -2.54 0.00", "C -0.78 -2.53 -1.36", "C -0.78 -2.53 1.36", "C 2.61 0.00 -1.52", "C 2.61 0.00 1.52", "C -2.62 0.00 1.51", "C -2.62 0.00 -1.51", "C 0.01 0.00 -3.04", "C 0.01 0.00 3.04", "C 1.76 2.54 0.00", "C -0.88 2.54 1.53", "C -0.88 2.54 -1.53"]}}, "notes_on_the_results": {"doubts": ["This form of the core is metastable, and its atoms have moved, so part of the binding may be its own fall towards a lower form."]}, "run_times": ["r²SCAN relaxation of the host alone in the dipole's cell, with a search for lower electronic states, in our DFT code (896 atoms): 529 s on 32 vCPUs (AMD EPYC).", "a search of a defect's sites and shapes, with the learned potential PET-MAD, 2 runs (896 atoms): 206 to 451 s each on 16 vCPUs (AMD EPYC).", "r²SCAN relaxation of the defect in the dipole's cell, with a search for lower electronic states, in our DFT code, 16 runs (895 atoms): 632 to 6,955 s each on 32 vCPUs (AMD EPYC, Intel Xeon).", "relaxations with a learned potential, and not DFT, 22 runs (895 atoms): 7 to 22 s each on one shared H100.", "r²SCAN relaxation of the defect in the dipole's cell, with a search for lower electronic states, in our DFT code, 19 runs (895 atoms): 34 to 146 s each on one H100.", "HSE06 single point of the defect in the dipole's cell, with a search for lower electronic states, in our DFT code, 5 runs (895 atoms): 59 to 65 s each on one H100.", "HSE06 single point of the host alone in the dipole's cell, with a search for lower electronic states, in our DFT code (896 atoms): 61 s on one H200.", "r²SCAN relaxation of carriers that the clean core traps, in the dipole's cell, with a search for lower electronic states, in our DFT code, 2 runs (896 atoms): 951 to 1,239 s each on 32 vCPUs (AMD EPYC).", "HSE06 single point of carriers that the clean core traps, in the dipole's cell, with a search for lower electronic states, in our DFT code (896 atoms): 58 s on one H100.", "dielectric-dependent r²SCAN hybrid single point of the defect in the dipole's cell, with a search for lower electronic states, in our DFT code (895 atoms): 80 s on one H100.", "dielectric-dependent r²SCAN hybrid single point of the host alone in the dipole's cell, with a search for lower electronic states, in our DFT code (896 atoms): 83 s on one H100.", "r²SCAN relaxation of the host alone in the perfect supercell, with a search for lower electronic states, in our DFT code (896 atoms): 455 s on 32 vCPUs (AMD EPYC).", "r²SCAN relaxation of the defect in the perfect supercell, with a search for lower electronic states, in our DFT code, 19 runs (895 atoms): 672 to 6,357 s each on 32 vCPUs (AMD EPYC).", "r²SCAN relaxation of the defect in the perfect supercell, with a search for lower electronic states, in our DFT code, 2 runs (895 atoms): 140 to 204 s each on one H100.", "HSE06 single point of the defect in the perfect supercell, with a search for lower electronic states, in our DFT code, 2 runs (895 atoms): 60 to 63 s each on one H100.", "HSE06 single point of the host alone in the perfect supercell, with a search for lower electronic states, in our DFT code (896 atoms): 61 s on one H200.", "HSE06 single point of the defect in the perfect supercell, with a search for lower electronic states, in our DFT code, 3 runs (895 atoms): 65 to 100 s each on one H200.", "dielectric-dependent r²SCAN hybrid single point of the defect in the perfect supercell, with a search for lower electronic states, in our DFT code (895 atoms): 86 s on one H100.", "dielectric-dependent r²SCAN hybrid single point of the host alone in the perfect supercell, with a search for lower electronic states, in our DFT code (896 atoms): 88 s on one H100."]}